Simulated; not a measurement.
{"formula": "LaMgAg2Au4", "space_group": "R-3m", "property": "plasma frequency and Fermi velocity", "method": {"name": "r²SCAN", "program": "The DFT code and BoltzTraP2 26.3.1", "known_error": "In our tests on 28 metals, its plasma frequencies missed the measured ones by 13% in the median and were mostly too high, most of all in the magnets Fe and FeSn, at 1.7 and 2.6 times the measured."}, "notes": ["BoltzTraP2 interpolated the bands from 1008 irreducible k-points. The sums over the Fermi surface are at 300 K, without spin–orbit coupling. The plasma frequency is Drude's, unscreened. All electrons are taken to have one mean free path λ, which isn't calculated. Correlations that make electrons heavier are left out."], "values": {"plasma_frequency_eV": 5.09, "rms_fermi_velocity_1e5_m_per_s": 6.87, "resistivity_times_mean_free_path_1e-16_ohm_m2": 15.0, "lowest_plasma_frequency_eV": 3.74, "highest_plasma_frequency_eV": 5.64, "resistivity_times_mean_free_path_along_best_axis_1e-16_ohm_m2": 12.9, "resistivity_times_mean_free_path_along_worst_axis_1e-16_ohm_m2": 22.3}, "structure": {"cell": {"a": 4.695, "c": 25.619}, "sites": [["La", "3a", 0, 0, 0], ["Mg", "3b", 0, 0, 0.5], ["Ag", "6c", 0, 0, 0.2414], ["Au", "6c", 0, 0, 0.128], ["Au", "6c", 0, 0, 0.3946]], "relaxed_in": "r²SCAN", "starting_structure": "a calculated one from the Alexandria database"}, "ground_state": {"method": "r²SCAN", "program": "dft", "energy_above_hull_meV_per_atom": 86, "magnetic_order": "none"}, "notes_on_the_results": {"notes": ["The plasma frequency is 5.64 eV in the ab plane and 3.74 along c, with a root mean square of 5.09. On their own k-mesh, these sums have 0.43 states per eV and atom at the Fermi level.", "The resistivity times λ is 12.9 × 10⁻¹⁶ Ω m² in the ab plane and 22.3 along c, with a harmonic mean of 15.0."]}, "run_times": {"this_property": ["r²SCAN single point with band energies (8 atoms, 338 k-points, bands at 58 k-points): 15 s on 4 vCPUs (AMD EPYC).", "r²SCAN single point with band energies, 6 runs (8 atoms, 338 k-points): from 10 s (bands at 144 k-points) to 25 s (bands at 1,008 k-points) on 16 vCPUs (AMD EPYC), summing to 97 s.", "BoltzTraP2, band interpolation and Boltzmann transport, 4 runs (8 atoms, 5 bands): from 10 s (396 irreducible k-points) to 13 s (1,008 irreducible k-points) on 4 vCPUs (AMD EPYC), summing to 47 s.", "Together these used 30 vCPU-minutes."]}}